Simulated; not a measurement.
{"formula": "CaIr2Ge2", "space_group": "I4/mmm", "property": "Raman spectrum", "method": {"name": "harmonic modes at Γ, from force constants by perturbation theory in r²SCAN", "program": "The DFT code, with our own scripts for the modes and their symmetries", "known_error": "In our tests on 8 metals, half of 23 measured Raman lines were met within 2.1%, but three were 13 to 15% off."}, "notes": ["Only a few kinds of bond are examined in naming a mode's motion, so it may also stretch others.", "The lines' areas aren't calculated.", "The k-points can move a metal's low modes far: in our tests a denser mesh raised one by half in one metal, and made a large imaginary one real in another.", "The values leave out spin–orbit coupling."], "caution": "Some of these results are doubtful; see the notes after them.", "structure": {"cell": {"a": 4.16, "c": 10.355}, "sites": [["Ca", "2a", 0, 0, 0], ["Ir", "4d", 0, 0.5, 0.25], ["Ge", "4e", 0, 0, 0.375]], "relaxed_in": "r²SCAN", "starting_structure": "a calculated one from the Materials Project"}, "values": {"lines_allowed_by_symmetry": 4, "strongest_line_cm-1": null, "strongest_line_percent_of_area": null, "strongest_line_efficiency_1e-9_per_cm_per_sr": null, "total_efficiency_1e-9_per_cm_per_sr": null, "lines": [{"frequency_cm-1": 116, "symmetry": "B1g", "kinetic_energy_and_motion": "Ir 100%"}, {"frequency_cm-1": 125, "symmetry": "Eg", "kinetic_energy_and_motion": "Ir 64%, Ge 36%"}, {"frequency_cm-1": 249, "symmetry": "Eg", "kinetic_energy_and_motion": "Ge 64%, Ir 36%; stretches Ir–Ge"}, {"frequency_cm-1": 279, "symmetry": "A1g", "kinetic_energy_and_motion": "Ge 100%; stretches Ge–Ge and Ir–Ge"}], "optical_modes_by_where_symmetry_allows_them": {"Raman": "A1g + B1g + 2Eg", "infrared": "2A2u + 2Eu"}}, "ground_state": {"method": "r²SCAN", "program": "dft", "energy_above_hull_meV_per_atom": 0, "magnetic_order": "none"}, "notes_on_the_results": {"notes": ["In r²SCAN the crystal has no gap, so any laser would be in resonance.", "A separate calculation of its harmonic spectrum, by frozen waves, found no imaginary mode at its own wavevectors."]}, "run_times": {"this_property": ["r²SCAN DFPT Γ-point phonons with their ground state (5 atoms, 972 k-points): 1.9 min on 16 vCPUs (AMD EPYC)."]}}